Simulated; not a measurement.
{"formula": "CsWCl6", "space_group": "R-3", "property": "Bader charges", "method": {"name": "r²SCAN+U+rVV10 (U = 3 eV on W), with Bader's analysis of the density", "program": "our DFT code", "known_error": "In our tests on over 100 crystals, our DFT code's and VASP's mean charges of an element differed by 0.01 e in the median, and by about 0.3 e at most, in perchlorates, where our DFT code's match a calculation with all the electrons."}, "notes": ["A Bader charge is not an oxidation state: in a salt it's usually smaller, and in an alloy it also counts how the atoms share the space.", "Our own script averages the atoms' charges, and gives any maximum of the density on a bond between two like atoms of a non-metal or metalloid to those atoms.", "The values leave out spin–orbit coupling.", "The remaining notes are on the crystal's structure and ground state.", "The magnetic orders were compared without spin–orbit coupling, which is strong on W, and can change which is lowest.", "r²SCAN+U+rVV10 can choose the wrong magnetic order, or give one to a crystal that really has none.", "A U can give moments to a compound with one d electron that really has none, as it does the metal SrVO₃, and VO₂, whose ions really pair.", "With a U, an order of the d orbitals can distort a crystal far more than it really does."], "caution": "The crystal's structure or ground state is in some doubt; see the notes after the results.", "values": {"mean_charges_e": {"Cs": 0.89, "W": 2.39, "Cl": -0.55}, "mean_basin_volumes_Å3": {"Cs": 36.0, "W": 11.6, "Cl": 29.2}}, "structure": {"cell": {"a": 9.378, "c": 8.769}, "sites": [["Cs", "3a", 0, 0, 0], ["W", "3b", 0, 0, 0.5], ["Cl", "18f", 0.0507, 0.225, 0.6532]], "relaxed_in": "r²SCAN+U+rVV10 (U = 3 eV on W)", "starting_structure": "a calculated one from the Alexandria database"}, "ground_state": {"method": "r²SCAN+U+rVV10", "program": "our DFT code", "energy_above_hull_meV_per_atom": 8, "magnetic_order": "antiferromagnetic"}, "notes_on_the_results": {"notes": ["The remaining notes are on the crystal's structure and ground state.", "The crystal's relaxation began in space group R-3m with 8 atoms in the primitive cell, and didn't keep that symmetry.", "The crystal lies 8 meV per atom above another structure of this formula, a measured one (COD 1527332) in space group C2/c.", "The gap in r²SCAN+U+rVV10 may be too narrow, but a U on Mo or W can also open a gap in a crystal that is really a metal."]}, "run_times": {"this_property": ["Our DFT code, r²SCAN+U+rVV10 single point with Bader charges (16 atoms, 105 k-points, spin-polarised): 60 s on 16 vCPUs (Intel Xeon)."]}}